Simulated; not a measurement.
{"formula": "Mg2TeS", "space_group": "P3m1", "property": "band gap under pressure", "method": {"name": "r²SCAN+rVV10, from cells of slightly less and more volume with the shape and atoms relaxed, at 0 K", "program": "dft", "known_error": "In our tests of r²SCAN on nine mostly stiff crystals without moments, the gap's dE/d ln V was on average 1.0 eV from the measured one and its dE/dP 7 meV per GPa, though a soft crystal's error per GPa can be many times that."}, "notes": ["The slopes leave out spin–orbit coupling, which can change them.", "The remaining notes are on the crystal's structure and ground state.", "The gap in r²SCAN+rVV10 is typically 20 to 30% too narrow, by our tests.", "With spin–orbit coupling a gap in r²SCAN+rVV10 is usually too narrow, so it needn't be nearer the real one than the gap without."], "caution": "The crystal's structure or ground state is in some doubt; see the notes after the results.", "structure": {"cell": {"a": 4.275, "c": 6.96}, "sites": [["Mg", "1a", 0, 0, 0], ["Mg", "1b", "1/3", "2/3", 0.4371], ["Te", "1a", 0, 0, 0.5984], ["S", "1b", "1/3", "2/3", 0.0867]], "relaxed_in": "r²SCAN+rVV10", "starting_structure": "a calculated one from the Open Quantum Materials Database"}, "values": {"gap_slope_with_pressure_meV_per_GPa": 36.2, "gap_slope_with_log_volume_eV": -1.68, "least_direct_gap_slope_with_log_volume_eV": -1.68, "hydrostatic_bulk_modulus_GPa": 46.3}, "ground_state": {"method": "r²SCAN+rVV10", "program": "dft", "energy_above_hull_meV_per_atom": 91, "band_gap_eV": 2.1, "band_gap_with_spin_orbit_eV": 1.83, "magnetic_order": "none"}, "notes_on_the_results": {"notes": ["With 2% less and more volume (steps of 0.02 in ln V), and the shape and atoms relaxed, the pressure changes by +0.96 and −0.89 GPa, which is a bulk modulus of 46.3 GPa. Each 1% of volume changes a by 0.34% and c by 0.33%.", "The r²SCAN+rVV10 gap changes by +33 meV when squeezed and by −35 meV when stretched, so dE/d ln V is −1.68 eV and dE/dP is 36.2 meV per GPa.", "The gap stays direct, so the least direct gap has nearly the same slope.", "The remaining notes are on the crystal's structure and ground state.", "Another structure of this formula, one from Alexandria in space group I-42d, lies 35 meV per atom below the crystal."]}, "run_times": {"this_property": ["r²SCAN+rVV10 relaxation in a fixed cell, 5 runs (4 atoms, 450 k-points): from 12 s (2 steps) to 31 s (3 steps) on 4 vCPUs (AMD EPYC), summing to 1.8 min.", "r²SCAN+rVV10 single point with band energies, 3 runs (4 atoms, 108 k-points, bands at 46 k-points): 8 to 12 s each on 4 vCPUs (AMD EPYC), summing to 28 s.", "Together these used 9.0 vCPU-minutes."]}}